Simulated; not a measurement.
{"formula": "Sr2Mg4SnGe3", "space_group": "P-4m2", "property": "electric field gradients and quadrupole couplings", "method": {"name": "r²SCAN", "program": "dft", "known_error": "In our tests on 74 crystals, 83 quadrupole couplings of various elements lay typically 10% from the measured ones, and within 25% four times in five, though small ones can be far off."}, "notes": ["The gradients are for atoms at rest. Vzz is the tensor's principal value of largest size. A coupling is the size of eQVzz/h, for the isotope's tabulated quadrupole moment Q (Stone, IAEA, INDC(NDS)-0833, 2021). A site's number counts its element's sites in the structure's order.", "Spin–orbit coupling is left out, which can move the gradients at and beside Sn. In our tests it moved some heavy elements' by next to nothing, and Bi's in Bi₂Se₃ by over half."], "caution": "Some of these results are doubtful; see the notes after them.", "values": {"sites": {"Sr": {"Vzz_1e21_V_per_m2": 2.5, "asymmetry": 0.16, "isotope": "87Sr", "quadrupole_coupling_size_MHz": 18.4, "highest_NQR_line_MHz": 3.06}, "Mg1": {"Vzz_1e21_V_per_m2": 0.05, "asymmetry": 0.0, "Vzz_axis": "along c", "isotope": "25Mg", "quadrupole_coupling_size_MHz": 0.235, "highest_NQR_line_MHz": 0.07}, "Mg2": {"Vzz_1e21_V_per_m2": 0.03}, "Mg3": {"Vzz_1e21_V_per_m2": -1.4, "asymmetry": 0.36, "Vzz_axis": "along c (towards a neighbouring Ge)", "isotope": "25Mg", "quadrupole_coupling_size_MHz": 6.75, "highest_NQR_line_MHz": 1.98}, "Sn": {"Vzz_1e21_V_per_m2": -24.4, "asymmetry": 0.0}, "Ge1": {"Vzz_1e21_V_per_m2": -15.2, "asymmetry": 0.0, "isotope": "73Ge", "quadrupole_coupling_size_MHz": 72.3, "highest_NQR_line_MHz": 12.0}, "Ge2": {"Vzz_1e21_V_per_m2": 0.12, "asymmetry": 0.29, "isotope": "73Ge", "quadrupole_coupling_size_MHz": 0.56, "highest_NQR_line_MHz": 0.093}}}, "structure": {"cell": {"a": 4.606, "c": 11.504}, "sites": [["Sr", "2g", 0, 0.5, 0.247], ["Mg", "1a", 0, 0, 0], ["Mg", "1b", 0.5, 0.5, 0], ["Mg", "2g", 0, 0.5, 0.6426], ["Sn", "1c", 0.5, 0.5, 0.5], ["Ge", "1d", 0, 0, 0.5], ["Ge", "2g", 0, 0.5, 0.8675]], "relaxed_in": "r²SCAN", "starting_structure": "a calculated one from the Alexandria database"}, "ground_state": {"method": "r²SCAN", "program": "dft", "energy_above_hull_meV_per_atom": 44, "magnetic_order": "none"}, "notes_on_the_results": {"notes": ["At Sr, Sn, Ge1 and Ge2, a coarser mesh of k-points may change the gradient by up to a quarter, or by 0.04 × 10²¹ V/m² where it is small.", "At Mg2 the asymmetry comes out as 0.00, with Vzz along c, and 25Mg's coupling and highest NQR line as 0.149 and 0.045 MHz. Only Vzz is given as a value, and it shows only that the gradient is near zero, since in a metal so small a one may be mostly the k-mesh's noise."]}, "run_times": {"this_property": ["r²SCAN single point with electric field gradients, 2 runs (10 atoms): 17 s (768 k-points) and 22 s (1,620 k-points) on 16 vCPUs (AMD EPYC)."]}}